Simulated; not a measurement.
{"formula": "MnNiIrAl", "space_group": "F-43m", "property": "magnetocrystalline anisotropy and orbital moments", "method": {"name": "r²SCAN with spin–orbit coupling, by second variation with a local stand-in for r²SCAN's exchange–correlation kernel in the spins' response", "program": "dft", "known_error": "We haven't tested its orbital moments against measurements."}, "notes": ["Orbital moments are means over a site's atoms, within atomic spheres, in second variation, and positive where parallel to the atom's spin.", "The finest k-mesh has 729 points, with 42 empty bands and a smearing of 0.1 eV.", "The remaining notes are on the crystal's structure and ground state.", "r²SCAN can give a metal moments that are too large, or that the real one lacks, and can choose the wrong order."], "structure": {"cell": {"a": 5.936}, "sites": [["Mn", "4a", 0, 0, 0], ["Ni", "4c", 0.25, 0.25, 0.25], ["Ir", "4d", 0.75, 0.75, 0.75], ["Al", "4b", 0.5, 0.5, 0.5]], "relaxed_in": "r²SCAN", "starting_structure": "a calculated one from the Alexandria database"}, "values": {"anisotropy_constant_MJ_per_m3": null, "spin_magnetisation_T": 1.1, "orbital_moments_μB": {"spins along a": {"Mn": 0.027, "Ni": 0.022, "Ir": 0.013}}}, "ground_state": {"method": "r²SCAN", "program": "dft", "energy_above_hull_meV_per_atom": 12, "magnetic_order": "ferromagnetic"}, "notes_on_the_results": {"notes": ["Spin–orbit coupling is added to the collinear state by second variation. In r²SCAN the spin moments within atomic spheres are Mn 3.70, Ni 0.86, Ir 0.42 μB.", "The crystal and its order are cubic, so to second order in the coupling no direction is favoured. The fourth-order constant that is left isn't calculated. In a metal it is usually some hundredths of a MJ/m³, but can be much more where an atom has a large orbital moment."]}, "run_times": {"this_property": ["r²SCAN single point with force-theorem magnetic anisotropy (4 atoms, 9×9×9 k-mesh, spin-polarised): 51 s on 4 vCPUs (Intel Xeon)."]}}